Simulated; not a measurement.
{"formula": "NiRh6Zn", "space_group": "C2/m", "property": "electric field gradients and quadrupole couplings", "method": {"name": "r²SCAN", "program": "our DFT code", "known_error": "In our tests on 74 crystals, none a known magnet or with a U, 83 quadrupole couplings lay typically 10% from the measured ones, but small ones can be far off, and in four salts with nearly degenerate d orbitals Fe's Mössbauer splittings were mostly 1.6 to 3 times too large."}, "notes": ["The gradients are for atoms at rest. Vzz is the tensor's principal value of largest size. A coupling is the size of eQVzz/h, for the isotope's tabulated quadrupole moment Q (Stone, IAEA, INDC(NDS)-0833, 2021). A site's number counts its element's sites in the structure's order.", "The gradient at Ni is less sure than the known error says. In our repeats of gradients over 0.3 × 10²¹ V/m² that passed our other checks, our DFT code's and VASP's sizes differed by over a quarter at 17 of 48 sites of Ni and 12 of 44 of Ir, against 4% of all others.", "The gradients are those of the magnetic state, whose order, uneven filling of the orbitals or slight distortion can give a site a gradient or an asymmetry that the structure's symmetry forbids. Where it makes a site's atoms differ, the largest is given. An NQR line leaves out the hyperfine field of that order, which would split it.", "The remaining notes are on the crystal's structure and ground state.", "r²SCAN can give a metal moments that are too large, or that the real one lacks, and can choose the wrong order."], "caution": "Some of these results are doubtful; see the notes after them.", "structure": {"cell": {"a": 8.415, "b": 3.763, "c": 7.534, "beta": 116.61}, "sites": [["Ni", "2a", 0, 0, 0], ["Rh", "4i", 0.25, 0, 0.3737], ["Rh", "4i", 0.2492, 0, 0.8755], ["Rh", "4i", 0.4991, 0, 0.7561], ["Zn", "2c", 0, 0, 0.5]], "relaxed_in": "r²SCAN", "starting_structure": "a calculated one from the Alexandria database"}, "values": {"sites": {"Ni": {"Vzz_1e21_V_per_m2": -4.18, "asymmetry": 0.0, "isotope": "61Ni", "quadrupole_coupling_size_MHz": 16.4, "highest_NQR_line_MHz": 8.19}, "Rh1": {"Vzz_1e21_V_per_m2": 1.03, "asymmetry": 0.47}, "Rh2": {"Vzz_1e21_V_per_m2": 1.04, "asymmetry": 0.24}, "Rh3": {"Vzz_1e21_V_per_m2": -1.16, "asymmetry": 0.13}, "Zn": {"Vzz_1e21_V_per_m2": 0.18, "asymmetry": 0.92, "Vzz_axis": "along b", "isotope": "67Zn", "quadrupole_coupling_size_MHz": 0.534, "highest_NQR_line_MHz": 0.143}}}, "ground_state": {"method": "r²SCAN", "program": "our DFT code", "energy_above_hull_meV_per_atom": 22, "magnetic_order": "ferromagnetic"}, "notes_on_the_results": {"notes": ["At Ni, Rh1, Rh2 and Rh3, a coarser mesh of k-points may change the gradient by up to a quarter, or by 0.04 × 10²¹ V/m² where it is small.", "Where the asymmetry is near 1, Vzz's sign and axis say little."]}, "run_times": {"this_property": ["Our DFT code, r²SCAN single point with electric field gradients, 2 runs (8 atoms, spin-polarised): 1.8 min (1,944 k-points) and 3.1 min (3,888 k-points) on 16 vCPUs (AMD EPYC)."]}}